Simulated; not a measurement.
{"material": "amorphous SiO₂/largely crystalline HfO₂ with an oxide layer of 75% Ga and 25% Y", "family": "dipole layers between amorphous silica and largely crystalline hafnia", "design": {"dopant": "Ga", "codopant": "Y", "share": 25}, "added_cations_1e14_per_cm2": {"Ga": 5.44, "Y": 1.81}, "method": "Learned potentials made this structure. NEP89 quenched the two films, and PET-MAD relaxed them, and then, with every mass set to 25 u, melted the middle of the stack at 5000 K, held it at 3200 K for 4.5 ps, cooled it to 1400 K in 9 ps and then to 100 K, and relaxed it. r²SCAN at 500 eV (PAW, Γ point, dipole correction) then relaxed it for up to 12 steps, towards 0.12 eV/Å. Atoms tagged 0 stayed where the potentials put them, and those tagged 2 moved as one body. The undoped stacks' and crystalline oxides' values were calculated beforehand in the DFT code, with the same PAW files. A threshold shift is the vacuum step of a blank, which is the same stack with a layer of HfO₂, less this stack's.", "check_against_measurements": "This method missed its check: for six elements, differences between mean shifts were 0.32 V off, where 0.25 was allowed and predicting no change gives 0.44. That supports a large change's direction, and not its size. The other quantities are unchecked. No measured shift was compared for Ga. Measured with Y alone, in other stacks: −0.14 V for 0.1 nm of its oxide, and −0.22 V for 0.7 nm (Zheng et al., IEEE Transactions on Electron Devices, 2022).", "limits": "There is no silicon channel, gate metal or fixed charge, and the layer was put at the interface by hand. The potentials have no explicit long-range electrostatics. PET-MAD's energies favour large dipoles more than r²SCAN's do, so it probably exaggerates differences between layers. The slab's free faces can set its gap. The melt's height is fixed by an assumed volume for each oxide, which the added thickness mostly repeats.", "note": "This is one small glass. Its step scatters from glass to glass by 0.6 to 1.2 V, depending on the layer, so only the mean of many is a prediction. A state's shares are as the DFT code divides it among the atoms, and another division would give other shares.", "zero_of_the_shifts": "The blank only adds HfO₂ to HfO₂, which should shift nothing, yet its vacuum step lies 0.26 ± 0.05 V from that of the stack with no layer, for an unknown cause. So the zero of these shifts is unsure by about that much, and those from the blank were mostly more negative than the measured ones. This layer's mean shift is negative from the blank and positive from the stack with no layer, so the calculation doesn't show which way it moves a threshold.", "threshold_shift_of_all_cells_V": {"mean": -0.03, "standard_error": 0.063, "cells": 128, "mean_from_the_stack_with_no_layer": 0.234}, "r2SCAN": {"vacuum_step_hafnia_less_silica_eV": -2.383, "slab_gap_eV": 4.052, "highest_filled_state_shares": {"O": 0.94, "Si": 0.02, "Hf": 0.02, "Ga": 0.01, "Y": 0.01}, "lowest_empty_state_shares": {"O": 0.39, "Si": 0.0, "Hf": 0.6, "Ga": 0.01, "Y": 0.0}, "threshold_shift_V": 1.367, "largest_force_left_eV_per_angstrom": 0.059, "dopants": {"Ga": {"effective_coordination_number": 4.5, "oxygen_bond_angstrom": 1.885, "share_of_its_oxygens_on_Si": 0.38, "share_of_its_oxygens_on_Hf": 0.62}, "Y": {"effective_coordination_number": 5.69, "oxygen_bond_angstrom": 2.286, "share_of_its_oxygens_on_Si": 0.45, "share_of_its_oxygens_on_Hf": 0.55}}, "Si_O_Si_bridges": 42, "oxygens_on_one_Si": 13, "O_O_bonds": 0}, "structure_from_the_learned_potentials": {"cell_angstrom": [10.5, 10.5, 29.0], "elements": "O Si O O O Si Si Si Si O O Si O O O O Si O O O O O O Si O Si O O O O O Si O O O O Si O O Si O O Si O Si Si O O O Si Si Si Si O Si Si O Si O O O Si Si O O O O O O O O O O Hf O O O Hf Hf Hf O O O Hf O O O O Hf Hf Hf Hf O Hf Hf O O O O O Hf Hf O O O Hf Hf Hf O O O O O O O Hf O O O O O O O Hf O O Hf Hf Hf O O Hf O O O O Hf O O O O O O Hf Ga O Y Ga O Ga O O O Ga Ga O Y O O O O Ga O O", "tags": "10011101111111000001100011010111011110101011100001010001110100000111000122221112212121111111212211222121222122221112111221121212211122112211221211111111111111111111", "positions_angstrom": [[5.429, 9.107, 9.627], [4.524, 10.298, 5.931], [1.972, 4.996, 6.477], [3.166, 10.318, 9.93], [2.115, 2.97, 10.473], [4.328, 5.855, 12.091], [3.104, 3.962, 7.048], [1.424, 5.52, 12.161], [5.702, 8.445, 11.068], [1.03, 8.637, 10.246], [2.903, 5.685, 12.935], [1.851, 9.93, 10.816], [8.716, 9.782, 16.271], [7.674, 1.016, 12.126], [4.598, 0.019, 7.569], [3.506, 0.895, 5.268], [0.924, 6.164, 6.942], [7.426, 4.479, 6.324], [9.435, 8.549, 8.641], [4.223, 4.676, 10.957], [6.054, 0.664, 14.276], [1.912, 10.171, 6.873], [0.801, 6.593, 8.512], [9.848, 1.529, 6.276], [0.965, 3.96, 12.451], [8.116, 6.589, 11.248], [3.828, 8.836, 5.707], [6.656, 7.934, 15.426], [4.62, 3.964, 6.38], [1.348, 1.674, 13.091], [5.517, 5.631, 13.117], [10.494, 7.631, 9.492], [3.237, 8.404, 8.226], [4.553, 7.339, 11.424], [8.17, 6.57, 12.881], [7.033, 4.314, 18.16], [8.093, 8.768, 15.145], [7.57, 10.186, 7.525], [7.438, 2.641, 10.147], [2.565, 8.672, 6.751], [9.794, 2.451, 11.258], [9.697, 3.078, 6.682], [6.86, 10.493, 13.044], [5.777, 9.595, 12.218], [4.268, 5.26, 16.544], [2.15, 1.126, 6.151], [9.974, 0.565, 7.589], [9.91, 5.659, 6.559], [6.497, 2.114, 6.912], [2.861, 4.377, 10.077], [7.138, 0.727, 6.341], [8.474, 1.597, 10.838], [8.919, 4.444, 7.03], [8.658, 4.427, 8.649], [4.135, 9.626, 8.854], [7.355, 4.137, 9.56], [7.169, 7.832, 10.875], [0.933, 2.292, 11.508], [6.092, 4.233, 8.527], [2.362, 9.621, 12.348], [2.488, 2.455, 7.047], [8.942, 10.105, 8.407], [6.124, 3.7, 6.983], [1.508, 7.546, 6.268], [8.492, 1.073, 5.496], [7.373, 5.236, 10.736], [8.71, 0.327, 9.846], [9.54, 6.784, 10.504], [3.309, 4.565, 8.513], [6.03, 0.002, 5.395], [0.724, 1.404, 5.418], [5.628, 5.067, 15.72], [3.63, 2.729, 21.914], [5.38, 3.846, 22.195], [0.133, 5.256, 21.713], [5.373, 5.216, 23.664], [4.172, 6.77, 17.109], [6.873, 10.42, 19.541], [7.287, 5.613, 19.625], [7.132, 1.263, 23.305], [7.13, 0.006, 21.723], [7.399, 1.743, 18.842], [1.879, 10.466, 23.677], [5.513, 2.777, 18.57], [7.127, 7.98, 21.906], [5.894, 10.126, 17.487], [1.845, 9.273, 20.106], [3.444, 1.728, 14.661], [2.298, 0.102, 14.014], [3.644, 0.11, 19.55], [3.861, 5.588, 19.657], [1.79, 2.695, 18.221], [3.618, 5.256, 21.714], [7.502, 3.694, 15.9], [8.883, 3.844, 22.198], [8.876, 5.219, 23.665], [10.32, 1.742, 18.586], [3.42, 9.164, 18.067], [8.885, 10.467, 23.675], [5.38, 10.467, 23.678], [5.377, 9.097, 22.205], [4.893, 1.027, 15.773], [3.627, 0.005, 21.721], [1.216, 7.392, 16.764], [0.132, 2.729, 21.916], [3.623, 6.508, 23.299], [1.88, 3.847, 22.202], [0.188, 0.025, 19.612], [0.132, 0.007, 21.717], [0.126, 7.981, 21.909], [5.384, 2.409, 23.725], [1.872, 7.66, 23.728], [9.035, 4.071, 20.062], [5.32, 9.291, 20.114], [1.941, 1.236, 19.657], [3.631, 1.26, 23.305], [5.91, 2.524, 16.561], [0.749, 4.608, 17.9], [8.108, 5.364, 15.008], [1.883, 2.409, 23.732], [5.378, 7.657, 23.727], [8.787, 9.753, 19.957], [5.269, 1.282, 19.904], [7.125, 6.51, 23.294], [9.079, 3.239, 16.965], [7.123, 5.255, 21.709], [4.854, 8.612, 16.732], [8.878, 9.097, 22.201], [0.132, 1.258, 23.305], [8.275, 2.331, 14.774], [0.299, 4.959, 14.975], [0.257, 5.492, 19.632], [7.134, 2.73, 21.911], [8.873, 7.659, 23.726], [3.897, 9.671, 15.378], [1.936, 4.042, 20.025], [1.876, 9.097, 22.202], [3.625, 7.98, 21.915], [5.296, 4.078, 20.14], [4.063, 4.369, 17.956], [1.877, 5.217, 23.675], [8.881, 2.41, 23.732], [3.714, 1.697, 17.893], [0.126, 6.511, 23.299], [1.16, 5.61, 16.396], [0.444, 9.426, 17.956], [1.93, 3.455, 14.395], [6.652, 6.239, 14.338], [1.836, 5.567, 10.589], [8.806, 2.881, 18.697], [0.761, 10.113, 15.136], [5.542, 6.59, 19.507], [9.048, 6.526, 19.318], [0.04, 8.794, 16.218], [1.866, 8.219, 18.413], [0.419, 6.566, 12.793], [9.762, 1.389, 15.913], [7.962, 9.492, 13.719], [2.863, 4.942, 15.807], [0.964, 0.755, 10.813], [9.383, 7.716, 15.136], [9.633, 6.121, 14.043], [1.274, 2.376, 16.301], [2.016, 6.629, 19.387]]}, "structure_after_r2SCAN": {"cell_angstrom": [10.5, 10.5, 29.0], "elements": "O Si O O O Si Si Si Si O O Si O O O O Si O O O O O O Si O Si O O O O O Si O O O O Si O O Si O O Si O Si Si O O O Si Si Si Si O Si Si O Si O O O Si Si O O O O O O O O O O Hf O O O Hf Hf Hf O O O Hf O O O O Hf Hf Hf Hf O Hf Hf O O O O O Hf Hf O O O Hf Hf Hf O O O O O O O Hf O O O O O O O Hf O O Hf Hf Hf O O Hf O O O O Hf O O O O O O Hf Ga O Y Ga O Ga O O O Ga Ga O Y O O O O Ga O O", "tags": "10011101111111000001100011010111011110101011100001010001110100000111000122221112212121111111212211222121222122221112111221121212211122112211221211111111111111111111", "positions_angstrom": [[5.396, 9.122, 9.7], [4.524, 10.298, 5.931], [1.972, 4.996, 6.477], [3.128, 10.372, 9.852], [2.204, 2.886, 10.504], [4.438, 5.779, 12.083], [3.104, 3.962, 7.048], [1.529, 5.421, 12.134], [5.728, 8.394, 11.095], [1.039, 8.628, 10.246], [3.008, 5.543, 12.924], [1.886, 9.906, 10.791], [9.091, 9.791, 16.045], [7.692, 0.956, 12.078], [4.598, 0.019, 7.569], [3.506, 0.895, 5.268], [0.924, 6.164, 6.942], [7.426, 4.479, 6.324], [9.435, 8.549, 8.641], [4.317, 4.598, 10.949], [6.421, 0.463, 14.379], [1.912, 10.171, 6.873], [0.801, 6.593, 8.512], [9.848, 1.529, 6.276], [1.067, 3.863, 12.451], [8.158, 6.543, 11.23], [3.828, 8.836, 5.707], [6.994, 7.874, 15.315], [4.62, 3.964, 6.38], [1.392, 1.598, 13.217], [5.613, 5.622, 13.138], [10.498, 7.634, 9.48], [3.237, 8.404, 8.226], [4.589, 7.272, 11.427], [8.301, 6.474, 12.858], [7.535, 4.132, 18.034], [8.427, 8.714, 15.002], [7.57, 10.186, 7.525], [7.473, 2.624, 10.141], [2.565, 8.672, 6.751], [9.837, 2.425, 11.284], [9.697, 3.078, 6.682], [7.052, 10.354, 13.029], [5.869, 9.478, 12.31], [4.668, 5.154, 16.455], [2.15, 1.126, 6.151], [9.974, 0.565, 7.589], [9.91, 5.659, 6.559], [6.497, 2.114, 6.912], [2.943, 4.294, 10.075], [7.138, 0.727, 6.341], [8.513, 1.585, 10.83], [8.919, 4.444, 7.03], [8.658, 4.427, 8.649], [4.135, 9.626, 8.854], [7.36, 4.116, 9.55], [7.191, 7.778, 10.879], [0.978, 2.26, 11.558], [6.092, 4.233, 8.527], [2.538, 9.566, 12.264], [2.488, 2.455, 7.047], [8.942, 10.105, 8.407], [6.124, 3.7, 6.983], [1.508, 7.546, 6.268], [8.492, 1.073, 5.496], [7.383, 5.202, 10.741], [8.756, 0.318, 9.847], [9.57, 6.76, 10.488], [3.309, 4.565, 8.513], [6.03, 0.002, 5.395], [0.724, 1.404, 5.418], [5.999, 4.89, 15.611], [4.091, 2.544, 21.801], [5.841, 3.661, 22.082], [0.594, 5.071, 21.6], [5.834, 5.032, 23.551], [4.635, 6.675, 16.989], [7.327, 10.248, 19.411], [7.76, 5.423, 19.512], [7.594, 1.078, 23.192], [7.591, -0.179, 21.61], [7.844, 1.593, 18.784], [2.34, 10.282, 23.564], [5.98, 2.61, 18.455], [7.588, 7.795, 21.793], [6.291, 9.931, 17.45], [2.279, 9.095, 19.998], [3.816, 1.692, 14.41], [2.624, 0.022, 13.925], [4.115, -0.091, 19.418], [4.328, 5.438, 19.552], [2.183, 2.529, 18.1], [4.079, 5.072, 21.6], [7.884, 3.53, 15.732], [9.344, 3.66, 22.085], [9.338, 5.034, 23.552], [10.806, 1.701, 18.655], [3.816, 9.0, 17.941], [9.346, 10.282, 23.562], [5.841, 10.283, 23.565], [5.838, 8.913, 22.092], [5.107, 1.007, 15.71], [4.088, -0.18, 21.608], [1.549, 7.267, 16.688], [0.593, 2.545, 21.803], [4.084, 6.323, 23.186], [2.341, 3.662, 22.089], [0.638, -0.092, 19.512], [0.593, -0.178, 21.604], [0.587, 7.796, 21.796], [5.845, 2.225, 23.611], [2.333, 7.475, 23.615], [9.468, 3.895, 19.937], [5.781, 9.113, 20.018], [2.445, 1.045, 19.504], [4.092, 1.075, 23.192], [6.344, 2.368, 16.441], [1.099, 4.426, 17.786], [8.427, 5.309, 15.01], [2.344, 2.224, 23.619], [5.839, 7.472, 23.614], [9.246, 9.597, 19.857], [5.705, 1.109, 19.774], [7.586, 6.325, 23.181], [9.438, 2.831, 16.73], [7.584, 5.071, 21.596], [5.243, 8.533, 16.552], [9.339, 8.913, 22.088], [0.593, 1.074, 23.192], [8.618, 2.386, 14.39], [0.646, 4.882, 14.896], [0.704, 5.324, 19.529], [7.595, 2.546, 21.798], [9.334, 7.475, 23.612], [4.165, 9.647, 15.294], [2.373, 3.872, 19.907], [2.337, 8.913, 22.089], [4.086, 7.796, 21.802], [5.756, 3.905, 20.025], [4.522, 4.244, 17.85], [2.338, 5.033, 23.562], [9.342, 2.225, 23.618], [4.173, 1.538, 17.699], [0.587, 6.327, 23.185], [1.524, 5.491, 16.324], [0.838, 9.313, 17.863], [2.312, 3.412, 14.282], [6.934, 6.11, 14.251], [1.922, 5.484, 10.573], [9.249, 2.721, 18.512], [1.152, 9.947, 15.044], [6.017, 6.406, 19.413], [9.5, 6.365, 19.223], [0.365, 8.703, 16.154], [2.26, 8.072, 18.302], [0.542, 6.502, 12.715], [10.185, 1.32, 15.305], [8.269, 9.373, 13.537], [3.238, 4.846, 15.757], [0.982, 0.708, 10.929], [9.702, 7.651, 15.054], [9.877, 6.024, 14.031], [1.689, 2.238, 16.169], [2.461, 6.456, 19.256]]}, "run_times": ["melt and quench of 2 cells with the learned potential PET-MAD, 64 runs (164 atoms): 2,656 to 9,174 s each on 4 vCPUs (AMD EPYC, Intel Xeon).", "r²SCAN relaxation, 128 runs (164 atoms): 116 to 869 s each on 16 vCPUs (AMD EPYC, Intel Xeon).", "HSE06 single point, 4 runs (164 atoms): 796 to 1,583 s each on 16 vCPUs (Intel Xeon)."]}